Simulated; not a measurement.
{"formula": "YAg2", "space_group": "Imma", "property": "electric field gradients and quadrupole couplings", "method": {"name": "r²SCAN", "program": "dft", "known_error": "In our tests on 74 crystals, 83 quadrupole couplings of various elements lay typically 10% from the measured ones, and within 25% four times in five, though small ones can be far off."}, "notes": ["The gradients are for atoms at rest. Vzz is the tensor's principal value of largest size."], "caution": "Some of these results are doubtful; see the notes after them.", "structure": {"cell": {"a": 4.722, "b": 6.952, "c": 8.014}, "sites": [["Y", "4e", 0, 0.25, 0.0409], ["Ag", "8h", 0, 0.0409, 0.6656]], "relaxed_in": "r²SCAN", "starting_structure": "a calculated one from the Alexandria database"}, "values": {"sites": {"Y": {"Vzz_1e21_V_per_m2": -0.38, "asymmetry": 0.47}, "Ag": {"Vzz_1e21_V_per_m2": 8.85, "asymmetry": 0.29, "Vzz_axis": "towards a neighbouring Ag"}}}, "ground_state": {"method": "r²SCAN", "program": "dft", "energy_above_hull_meV_per_atom": 45, "magnetic_order": "none"}, "notes_on_the_results": {"notes": ["By Löwdin's projections, Ag's d orbitals hold 9.79 electrons, and dxy + dx²−y² − (dxz + dyz)/2 − dz² is −0.01, with z along the axis of Vzz. These counts move charge from anions to cations, so they compare only between sites with like neighbours, and to about 0.03 electron. A positive imbalance makes Vzz more positive, but uneven p orbitals, which aren't counted, often outweigh it.", "At Y, a coarser mesh of k-points may change the gradient by up to a quarter, or by 0.04 × 10²¹ V/m² where it is small.", "The remaining notes are on the crystal's structure and ground state.", "The crystal lies 45 meV per atom above another structure of this formula, one from the Materials Project in space group I4/mmm."]}, "run_times": {"this_property": ["r²SCAN single point with electric field gradients (6 atoms, 3,000 k-points): 22 s on 16 vCPUs (Intel Xeon).", "r²SCAN single point with electric field gradients (6 atoms, 1,440 k-points): 22 s on 4 vCPUs (Intel Xeon).", "r²SCAN single point (6 atoms, 720 k-points): 16 s on 4 vCPUs (Intel Xeon).", "Together these used 8.4 vCPU-minutes."]}}